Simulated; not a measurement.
{"formula": "MnPtO4", "space_group": "Cmmm", "property": "magnetic moments under pressure", "method": {"name": "r²SCAN+U (U = 1.7 eV on Mn), from cells of slightly less and more volume with the shape and atoms relaxed, at 0 K", "program": "dft", "known_error": "In our tests of r²SCAN on three strongly magnetic metals, the net moment's fall with pressure was within 12% of the measured one in two of them, but three times too small in YFe₂, and in 29 crystals whose d ln m/d ln V was 1 or more, another meta-GGA found no magnetic order in half, and typically differed by a factor of two in the rest."}, "notes": ["The values leave out spin–orbit coupling.", "The remaining notes are on the crystal's structure and ground state.", "r²SCAN+U can choose the wrong magnetic order, or give one to a crystal that really has none."], "caution": "Some of these results are doubtful; see the notes after them.", "structure": {"cell": {"a": 6.318, "b": 6.32, "c": 3.052}, "sites": [["Mn", "2a", 0, 0, 0], ["Pt", "2c", 0.5, 0, 0.5], ["O", "4h", 0.1867, 0, 0.5], ["O", "4i", 0, 0.2997, 0]], "relaxed_in": "r²SCAN+U (U = 1.7 eV on Mn)", "starting_structure": "a calculated one, made by putting other elements into a structure from the Materials Project or the Crystallography Open Database and relaxing it with the learned potential PET-OMat"}, "values": {"log_moment_slope_with_log_volume": 1.11, "hydrostatic_bulk_modulus_GPa": 231}, "ground_state": {"method": "r²SCAN+U", "program": "dft", "energy_above_hull_meV_per_atom": 20, "magnetic_order": "ferromagnetic", "kind_of_order_is_decided_in_this_method": false}, "notes_on_the_results": {"notes": ["With 2% less and more volume (steps of 0.02 in ln V), and the shape and atoms relaxed, in the same magnetic order, the pressure changes by +4.81 and −4.42 GPa, which is a bulk modulus of 231 GPa. Each 1% of volume changes a by 0.36%, b by 0.37% and c by 0.27%.", "The integral of the spin density's size, which is 0.60 μB per atom, changes by −2.26% when squeezed and by +2.18% when stretched, so d ln m/d ln V is 1.11. The net moment changes by −0.022 and +0.021 μB per formula unit.", "Its elastic constants didn't settle whether the structure is mechanically stable, and these results are for it with its symmetry kept.", "The remaining notes are on the crystal's structure and ground state.", "The magnetic order is undecided, since the lowest states are too close to rank with confidence.", "The crystal comes out as a metal with its U, which suits insulators: a U favours moments, and an order of charges or orbitals that would open a gap can be missed."]}, "run_times": {"this_property": ["r²SCAN+U relaxation in a fixed cell, 6 runs (6 atoms, 1,440 k-points, spin-polarised): from 15 s (3 steps) to 37 s (1 step) on 16 vCPUs, summing to 2.1 min."]}}